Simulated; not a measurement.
{"formula": "BaZn2O3", "space_group": "Immm", "property": "self-trapping of a carrier as a small polaron", "of": {"carrier": "electron"}, "method": {"name": "r²SCAN supercell at one k-point, searched from several distortions in PBEsol, with the carrier's self-interaction avoided by taking its energy from an orbital of the distorted, neutral cell and its forces from a run with a twentieth of it", "program": "VASP 6.6.1, with our DFT code for the permittivities", "known_error": "In 34 cases in oxides and halides, of which only three were free holes, it agreed with measurement on whether a carrier traps itself."}, "notes": ["A starting distortion around a single atom was calculated for Ba and Zn, and for no other element.", "The remaining notes are on the crystal's structure and ground state.", "The gap of an oxide of Zn, Cd, In or tetravalent Sn in r²SCAN is often half the real one."], "values": {"trapping_energy_eV": 0.0}, "structure": {"cell": {"a": 3.531, "b": 4.31, "c": 10.47}, "sites": [["Ba", "2a", 0, 0, 0], ["Zn", "4i", 0, 0, 0.3111], ["O", "2c", 0.5, 0.5, 0], ["O", "4j", 0.5, 0, 0.2146]], "relaxed_in": "r²SCAN", "starting_structure": "a calculated one from the Alexandria database"}, "ground_state": {"method": "r²SCAN", "program": "our DFT code", "energy_above_hull_meV_per_atom": 23, "magnetic_order": "none"}, "notes_on_the_results": {"notes": ["The supercell has 54 atoms, and its images lie 9.9 Å apart. In that cell, at one mean-value k-point, away from Γ, VASP relaxed three starting distortions with PBEsol, in which none bound the electron, and then the likeliest of them with r²SCAN. In r²SCAN, at that k-point, the undistorted cell's lowest empty orbital is 39% on Ba, 35% on O and 26% on Zn, counting only what lies within spheres about the atoms, which would miss much of it if it is s-like.", "No self-trapped electron was found. From the likeliest starting structure it spread too far to count as localised in both functionals, even when the forces that it exerts on the atoms were artificially increased. So the trapping energy is given as 0. A large polaron, wider than the cell, isn't ruled out."]}, "run_times": {"this_property": ["Our DFT code, r²SCAN single point (6 atoms, 128 k-points): 3 s on 4 vCPUs (AMD EPYC 9R14).", "Our DFT code, r²SCAN DFPT Γ-point phonons, permittivity and Born charges with their ground state (6 atoms, 200 k-points, further k-points of its own for the field's response): 15 s on 16 vCPUs (AMD EPYC)."]}}